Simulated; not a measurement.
{"formula": "C7H7CuINO2", "space_group": "P2_1/c", "property": "band gap under pressure", "method": {"name": "r²SCAN+rVV10, from cells of slightly less and more volume with the shape and atoms relaxed, at 0 K", "program": "dft", "known_error": "In our tests of r²SCAN on nine mostly stiff crystals without moments, the gap's dE/d ln V was on average 1.0 eV from the measured one and its dE/dP 7 meV per GPa, though a soft crystal's error per GPa can be many times that."}, "notes": ["Its molecules, chains or layers are only weakly bound to one another, so the modulus, and any slope per GPa, is rough.", "The slopes leave out spin–orbit coupling, which can change them.", "The remaining notes are on the crystal's structure and ground state.", "r²SCAN binds monovalent Cu in halides too weakly against divalent Cu and the metal, by 0.3 to 0.5 eV for each Cu atom in our tests against measurement. So it makes the real CuCl, CuBr and CuI unstable, and halides with less Cu too stable.", "r²SCAN+rVV10 puts Cu's and Ag's filled d levels too high, so such a compound's gap is typically 0.6 to 1.1 eV too narrow, and can close."], "values": {"gap_slope_with_pressure_meV_per_GPa": -121, "gap_slope_with_log_volume_eV": 1.63, "least_direct_gap_slope_with_log_volume_eV": 1.63, "hydrostatic_bulk_modulus_GPa": 13.4}, "structure": {"cell": {"a": 4.029, "b": 13.559, "c": 15.561, "beta": 88.7}, "sites": [["N", "4e", 0.0357, 0.1507, 0.3696], ["H", "4e", 0.0274, 0.7239, 0.015], ["H", "4e", 0.0472, 0.5061, 0.267], ["H", "4e", 0.225, 0.7269, 0.3235], ["H", "4e", 0.3576, 0.0437, 0.257], ["H", "4e", 0.1587, 0.0915, 0.1644], ["H", "4e", 0.3397, 0.5481, 0.4553], ["H", "4e", 0.4502, 0.6352, 0.7338], ["Cu", "4e", 0.1644, 0.0289, 0.432], ["C", "4e", 0.0137, 0.652, 0.2163], ["C", "4e", 0.0769, 0.7268, 0.0831], ["C", "4e", 0.1228, 0.0692, 0.2313], ["C", "4e", 0.1888, 0.7284, 0.2547], ["C", "4e", 0.25, 0.6947, 0.6176], ["C", "4e", 0.3118, 0.6949, 0.7053], ["C", "4e", 0.3662, 0.6115, 0.5641], ["O", "4e", 0.2566, 0.6101, 0.4853], ["O", "4e", 0.4485, 0.0478, 0.9067], ["I", "4e", 0.3343, 0.0919, 0.5907]], "relaxed_in": "r²SCAN+rVV10", "starting_structure": "a measured one from the Crystallography Open Database"}, "ground_state": {"method": "r²SCAN+rVV10", "program": "dft", "energy_above_hull_meV_per_atom": 176, "band_gap_eV": 1.04, "band_gap_with_spin_orbit_eV": 1.01, "magnetic_order": "none"}, "notes_on_the_results": {"notes": ["With 2% less and more volume (steps of 0.02 in ln V), and the shape and atoms relaxed, the pressure changes by +0.29 and −0.25 GPa, which is a bulk modulus of 13.4 GPa. Each 1% of volume changes a by 0.30%, b by 0.03% and c by 0.66%, and the angles too.", "The r²SCAN+rVV10 gap changes by −32 meV when squeezed and by +33 meV when stretched, so dE/d ln V is 1.63 eV and dE/dP is −121.1 meV per GPa.", "The gap stays direct, so the least direct gap has nearly the same slope.", "The remaining notes are on the crystal's structure and ground state.", "Its volume ends 6% smaller than in the measured structure from which it began. The calculation leaves out thermal and zero-point expansion."]}, "run_times": {"this_property": ["r²SCAN+rVV10 relaxation in a fixed cell, 9 runs (76 atoms, 48 k-points): from 77 s (2 steps) to 4.9 min (10 steps) on 16 vCPUs (Intel Xeon), summing to 21 min.", "r²SCAN+rVV10 single point with band energies, 3 runs (76 atoms, 12 k-points, bands at 21 k-points): 12 to 31 s each on 16 vCPUs, summing to 69 s.", "Together these used 5.9 vCPU-hours."]}}